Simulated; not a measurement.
{"formula": "MnFeNb4O12", "space_group": "P2_1", "property": "band gap", "method": {"name": "HSE06, without phonons or spin–orbit coupling", "program": "dft", "known_error": "In our tests on 44 magnetic insulators of 3d metals, HSE06 missed the measured gap, mostly an edge of absorption, by 0.7 eV on average, and was usually too wide."}, "notes": ["Excitations within a partly filled d shell can absorb light far below this gap.", "The remaining notes are on the crystal's structure and ground state.", "r²SCAN+U can choose the wrong magnetic order, or give one to a crystal that really has none.", "With a U, an order of the d orbitals can distort a crystal far more than it really does."], "caution": "The crystal's structure or ground state is in some doubt; see the notes after the results.", "values": {"band_gap_eV": 2.62, "gap_type": null, "least_direct_gap_eV": null, "sizes_of_the_largest_moments_within_atomic_spheres_μB": {"Mn": 4.21, "Fe": 3.47}}, "structure": {"cell": {"a": 5.064, "b": 14.393, "c": 5.772, "beta": 90.2}, "sites": [["Mn", "2a", 0.2483, 0, 0.4212], ["Fe", "2a", 0.2525, 0.5008, 0.921], ["Nb", "2a", 0.2476, 0.3386, 0.4357], ["Nb", "2a", 0.249, 0.1616, 0.9341], ["Nb", "2a", 0.2514, 0.8384, 0.9289], ["Nb", "2a", 0.2526, 0.6614, 0.4294], ["O", "2a", 0.0684, 0.0983, 0.6502], ["O", "2a", 0.0689, 0.402, 0.1545], ["O", "2a", 0.079, 0.7447, 0.12], ["O", "2a", 0.0797, 0.7556, 0.6191], ["O", "2a", 0.095, 0.081, 0.1303], ["O", "2a", 0.1035, 0.419, 0.6416], ["O", "2a", 0.4021, 0.5815, 0.6315], ["O", "2a", 0.4048, 0.918, 0.1291], ["O", "2a", 0.4198, 0.2437, 0.6271], ["O", "2a", 0.4205, 0.2548, 0.1272], ["O", "2a", 0.4284, 0.5968, 0.1446], ["O", "2a", 0.4317, 0.9009, 0.6448]], "relaxed_in": "r²SCAN+U (U = 1.7 eV on Mn and 2.5 eV on Fe)", "starting_structure": "a calculated one from the Materials Project"}, "ground_state": {"method": "r²SCAN+U", "program": "dft", "energy_above_hull_meV_per_atom": 1, "band_gap_eV": 2.1, "magnetic_order": "antiferromagnetic"}, "notes_on_the_results": {"notes": ["Whether the gap is direct is left open, since the calculated cell, of 72 atoms, is nearly 6 copies of a smaller one, whose bands it folds together.", "The remaining notes are on the crystal's structure and ground state.", "The crystal's structure is within 0.1 Å of space group P2_12_12.", "The crystal's relaxation began in space group P2_12_12 with 36 atoms in the primitive cell, and didn't keep that symmetry."]}, "run_times": {"this_property": ["HSE06 single point (72 atoms, 6 k-points, spin-polarised): 1.7 min on 32 vCPUs (AMD EPYC)."]}}